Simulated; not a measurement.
{"formula": "Mg30ZnNiO32", "space_group": "P4/mmm", "property": "relaxed structure and formation energy", "method": {"name": "r²SCAN+U (U = 2.4 eV on Ni)", "program": "dft", "known_error": "On oxides and halides with a U in our tests, it missed measured formation enthalpies by 0.03 eV per atom and volumes by 1% on average. Its competing phases and elements may have used any of our builds. Put on one zero, their energies agreed within 0.13 meV per atom in nine of ten, but about one magnetic run in fifty ended in another state."}, "notes": ["A learned potential took the relaxation's first steps, and DFT finished it. No distortion of lower symmetry was looked for, except any that an order of spins or orbitals brings, so the crystal may be unstable against one.", "The hull is built from a list of measured and predicted phases of these elements, in the same method. Most of those were relaxed by a learned potential and then loosely by DFT, which in a few left the potential's cell as it was.", "The energies of the metals with a U, and of O₂, F₂ and Cl₂, each have a shift that is fitted to measured formation enthalpies.", "A label such as Mg1 counts that element's sites, in the structure's order.", "The formation energy is relative to hcp Mg, hcp Zn, Ni's fitted energy and O₂'s fitted energy.", "Our list of phases has no other structure of this formula, so none was compared.", "The relaxed crystal is itself among the listed phases, one from the Materials Project.", "In our tests on oxides of divalent Mn or Ni, the gap in r²SCAN with a U was mostly too narrow, by up to 1.8 eV.", "r²SCAN+U can choose the wrong magnetic order, or give one to a crystal that really has none."], "caution": "Some of these results are doubtful; see the notes after them.", "values": {"formation_energy_eV_per_atom": -2.947, "energy_above_hull_meV_per_atom": 3, "band_gap_eV": 3.95, "density_g_per_cm3": 3.81, "volume_Å3_per_atom": 9.3, "magnetic_order": "ferromagnetic", "kind_of_order_is_decided_in_this_method": false, "net_moment_μB_per_formula_unit": 2.0, "dimensions_of_bonding": 3, "is_polar": false, "nearest_neighbours_Å": {"Mg–O": 2.08, "Ni–O": 2.09, "Zn–O": 2.12}, "neighbours": {"Mg1, Mg2, Mg3, Mg4, Mg5, Mg6, Mg7 and Mg8": "6 O at 2.08 to 2.11 Å [MgO₆ octahedron]", "Zn": "6 O at 2.12 Å [ZnO₆ octahedron]", "Ni": "6 O (2 at 2.09 and 4 at 2.11 Å) [NiO₆ octahedron]", "O1, O3, O4, O5 and O8": "6 Mg at 2.10 to 2.11 Å", "O2": "1 Ni at 2.09 Å, 4 Mg at 2.10 Å and 1 Zn at 2.12 Å", "O6": "5 Mg (1 at 2.08, 2 at 2.10 and 2 at 2.11 Å) and 1 Zn at 2.12 Å", "O7": "5 Mg (1 at 2.09 and 4 at 2.10 Å) and 1 Ni at 2.11 Å"}, "shortest_distances_of_other_pairs_Å": {"Mg–Mg": 2.97, "Mg–Ni": 2.97, "Mg–Zn": 2.97}, "lowest_mixture_of_other_formulas": [{"formula": "MgO", "space_group": "Fm-3m", "share_of_atoms": 0.844, "formation_energy_eV_per_atom": -3.047, "structure_is_from": "the Materials Project"}, {"formula": "Mg3NiO4", "space_group": "Pm-3m", "share_of_atoms": 0.125, "formation_energy_eV_per_atom": -2.607, "structure_is_from": "the Materials Project"}, {"formula": "ZnO", "space_group": "P6_3mc", "share_of_atoms": 0.031, "formation_energy_eV_per_atom": -1.71, "structure_is_from": "the Materials Project"}], "energy_above_that_mixture_meV_per_atom": 3}, "structure": {"cell": {"a": 8.41, "c": 8.413}, "sites": [["Mg", "1a", 0, 0, 0], ["Mg", "1b", 0, 0, 0.5], ["Mg", "2e", 0, 0.5, 0.5], ["Mg", "2f", 0, 0.5, 0], ["Mg", "4j", 0.2502, 0.2502, 0], ["Mg", "4k", 0.2506, 0.2506, 0.5], ["Mg", "8s", 0.2502, 0, 0.2501], ["Mg", "8t", 0.2507, 0.5, 0.2505], ["Zn", "1c", 0.5, 0.5, 0], ["Ni", "1d", 0.5, 0.5, 0.5], ["O", "2g", 0, 0, 0.2501], ["O", "2h", 0.5, 0.5, 0.2517], ["O", "4i", 0, 0.5, 0.2503], ["O", "4l", 0.2499, 0, 0], ["O", "4m", 0.2501, 0, 0.5], ["O", "4n", 0.2475, 0.5, 0], ["O", "4o", 0.2487, 0.5, 0.5], ["O", "8r", 0.2504, 0.2504, 0.25]], "relaxed_in": "r²SCAN+U (U = 2.4 eV on Ni)", "before_relaxation": {"source": "a calculated one from the Materials Project", "space_group": "P4/mmm", "cell": {"a": 8.514, "c": 8.517}, "sites": [["Mg", "1a", 0, 0, 0], ["Mg", "1b", 0, 0, 0.5], ["Mg", "2e", 0, 0.5, 0.5], ["Mg", "2f", 0, 0.5, 0], ["Mg", "4j", 0.2502, 0.2502, 0], ["Mg", "4k", 0.2506, 0.2506, 0.5], ["Mg", "8s", 0.2502, 0, 0.25], ["Mg", "8t", 0.2507, 0.5, 0.2505], ["Zn", "1c", 0.5, 0.5, 0], ["Ni", "1d", 0.5, 0.5, 0.5], ["O", "2g", 0, 0, 0.25], ["O", "2h", 0.5, 0.5, 0.2523], ["O", "4i", 0, 0.5, 0.2503], ["O", "4l", 0.2499, 0, 0], ["O", "4m", 0.2502, 0, 0.5], ["O", "4n", 0.2471, 0.5, 0], ["O", "4o", 0.249, 0.5, 0.5], ["O", "8r", 0.2504, 0.2504, 0.25]]}}, "notes_on_the_results": {"notes": ["Through its 6 O, each Mg shares edges with 10 to 12 Mg, 0 to 1 Zn and 0 to 1 Ni, and corners with 4 to 6 Mg (Mg–O–Mg 179 to 180°), 0 to 2 Zn and 0 to 2 Ni. Through its 6 O, Zn shares edges with 12 Mg, and corners with 4 Mg and 2 Ni. Through its 6 O, Ni shares edges with 12 Mg, and corners with 4 Mg and 2 Zn.", "The magnetic order is undecided, since the lowest states are too close to rank with confidence. The spins lie 8.4 Å or more apart and hardly couple, so they would be paramagnetic at all but the lowest temperatures.", "Occupations of the d shells' natural orbitals, out of 1 for each spin, with U = 2.4 eV on Ni: Ni, majority 1.00 × 5 and minority 1.00 × 3, 0.16, 0.15.", "Whether the band gap is direct is left open, since the calculated cell is nearly 32 copies of a smaller one, whose bands it folds together."]}, "run_times": {"relaxation_and_ground_state": ["The learned potential PET-OMat, first guess at the structure, which DFT may not use (64 atoms): 10 s on 4 vCPUs (AMD EPYC).", "r²SCAN+U single point, 8 runs: from 19 s (64 atoms, 3×3×3 k-mesh, spin-polarised, light settings) to 93 s (128 atoms, 8 k-points, spin-polarised, light settings) on 4 vCPUs, summing to 7.4 min.", "r²SCAN+U single point, 4 runs (spin-polarised): from 17 s (64 atoms, 16 k-points, light settings) to 94 s (64 atoms, 5×5×5 k-mesh) on 16 vCPUs, summing to 3.7 min.", "r²SCAN+U relaxation (64 atoms, 3×3×3 k-mesh, spin-polarised, 4 steps): 34 s on 16 vCPUs (Intel Xeon).", "r²SCAN+U single point with band energies (64 atoms, 96 k-points, bands at 52 k-points, spin-polarised): 2.0 min on 16 vCPUs (Intel Xeon).", "r²SCAN+U single point with band energies (64 atoms, 96 k-points, bands at 23 k-points, spin-polarised): 5 s on one H100 GPU.", "Together these used 2.2 vCPU-hours and 5 s of an H100."]}}